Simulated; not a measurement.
{"formula": "MnSiTe3", "space_group": "R-3", "property": "one free layer's structure and bands, and the energy to peel it off the crystal", "method": {"name": "r²SCAN+rVV10", "program": "dft", "known_error": "Layers with moments or a Hubbard U are all but untested against measurement, and in our tests of r²SCAN+rVV10 on others its exfoliation energies lay within the wide scatter of measurements for three crystals and 35% under the one measurement for a fourth, and of gapless layers only graphene has been compared, whose work function it put 0.3 eV too low."}, "notes": ["The layer's values leave out spin–orbit coupling.", "The free layer keeps the order of spins that it has within the crystal, and no other was tried.", "r²SCAN can give a metal moments that the real one lacks, so the layer's may be false, and so may the bands that it has with them.", "The shortest contact between the crystal's layers is Te–Te.", "The layer was relaxed with about 14 Å of vacuum between its images, keeping its symmetry, and wasn't tested for distortions or unstable vibrations. Its cell is converged to about 0.3% by its stress, with any steps made between relaxations in fixed cells.", "The space group and the ground state are the bulk crystal's, as are the sizes of the errors in the later notes, though their warnings about the method hold for the layer too.", "The remaining notes are on the crystal's structure and ground state.", "r²SCAN+rVV10 can give a metal moments that are too large, or that the real one lacks, and can choose the wrong order."], "caution": "The crystal's structure or ground state is in some doubt; see the notes after the results.", "structure": {"free_layer": {"layer_group_in_its_standard_setting": "p-31m", "cell": {"a": 6.826, "b": 6.826, "gamma": 120.0}, "columns": ["element", "x", "y", "height_Å", "moment_within_its_sphere_μB"], "atoms": [["Mn", 0.3333, 0.6667, 0.0, 4.15], ["Mn", 0.6667, 0.3333, 0.0, 4.15], ["Si", 0.0, 0.0, -1.147, 0.02], ["Si", 0.0, 0.0, 1.147, 0.02], ["Te", 0.0, 0.3542, -1.79, -0.06], ["Te", 0.3542, 0.0, -1.79, -0.06], ["Te", 0.6458, 0.6458, -1.79, -0.06], ["Te", 0.0, 0.6458, 1.79, -0.06], ["Te", 0.3542, 0.3542, 1.79, -0.06], ["Te", 0.6458, 0.0, 1.79, -0.06]], "relaxed_in": "r²SCAN+rVV10"}, "bulk_crystal": {"cell": {"a": 6.856, "c": 20.711}, "sites": [["Mn", "6c", 0, 0, 0.1659], ["Si", "6c", 0, 0, 0.4446], ["Te", "18f", 0.0022, 0.3558, 0.414]], "relaxed_in": "r²SCAN+rVV10", "starting_structure": "a calculated one from the Alexandria database"}}, "values": {"exfoliation_energy_meV_per_Å2": 19.7, "exfoliation_energy_meV_per_atom": 80, "layer_band_gap_eV": 0.0, "layer_states_at_fermi_level_per_eV_per_atom": 0.42, "layer_gap_of_one_spin_eV": 1.09, "layer_work_function_eV": 5.15, "layer_magnetic_order": "ferromagnetic", "layer_net_moment_μB_per_formula_unit": 4.0, "layer_thickness_between_outermost_nuclei_Å": 3.58, "layer_strain_when_freed_percent": -0.4, "layer_spacing_in_the_crystal_Å": 6.9, "shortest_contact_between_layers_Å": 4.02}, "ground_state": {"method": "r²SCAN+rVV10", "program": "dft", "energy_above_hull_meV_per_atom": 0, "magnetic_order": "ferromagnetic"}, "notes_on_the_results": {"notes": ["The layer is a half-metal, whose Fermi level lies in the gap of one spin.", "The remaining notes are on the crystal's structure and ground state.", "The Mn ions lie on a symmetry axis and, by a rough count from the net moment, may have their d level partly filled. Uniform strains that split it led to no clearly lower state, but no run started from a Jahn–Teller distortion that alternates from ion to ion. So r²SCAN+rVV10 could have missed a gap that needs such a distortion, or an order of the orbitals or charges."]}, "run_times": {"this_property": ["r²SCAN+rVV10 single point, 9 runs (10 atoms, spin-polarised): from 9 s (64 k-points, cell with vacuum) to 90 s (640 k-points) on 16 vCPUs (AMD EPYC), summing to 7.5 min.", "r²SCAN+rVV10 relaxation in a fixed cell, 3 runs (10 atoms, 64 k-points, spin-polarised, cell with vacuum): from 16 s (6 steps) to 19 s (5 steps) on 16 vCPUs (AMD EPYC), summing to 52 s.", "r²SCAN+rVV10 single point with band energies, 2 runs (10 atoms, 64 k-points, spin-polarised, cell with vacuum): 20 s (bands at 26 k-points) and 28 s (bands at 54 k-points) on 16 vCPUs (AMD EPYC).", "Together these used 2.4 vCPU-hours."]}}